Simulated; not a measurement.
{"formula": "Ba2CuF6", "space_group": "I4/mmm", "property": "band gap and magnetic moments under pressure", "method": {"name": "r²SCAN, from cells of slightly less and more volume with the shape and atoms relaxed, at 0 K", "program": "dft", "known_error": "In our tests of r²SCAN on nine mostly stiff crystals without moments, the gap's dE/d ln V was on average 1.0 eV from the measured one and its dE/dP 7 meV per GPa, though a soft crystal's error per GPa can be many times that, and those tests say nothing of a magnet's slopes."}, "notes": ["The remaining notes are on the crystal's structure and ground state.", "A measured crystal that otherwise matches it is reported with a distortion to a lower symmetry, which the calculated one lacks.", "A real form can lie above another if it is made at high pressure or temperature. DFT can also misrank two forms, as r²SCAN puts rutile above anatase, and hcp Co above bcc.", "r²SCAN can choose the wrong magnetic order, or give one to a crystal that really has none."], "caution": "Some of these results are doubtful; see the notes after them.", "structure": {"cell": {"a": 4.181, "c": 15.354}, "sites": [["Ba", "4e", 0, 0, 0.352], ["Cu", "2a", 0, 0, 0], ["F", "4c", 0, 0.5, 0], ["F", "4d", 0, 0.5, 0.25], ["F", "4e", 0, 0, 0.1206]], "relaxed_in": "r²SCAN", "starting_structure": "a calculated one from the Materials Project"}, "values": {"gap_slope_with_pressure_meV_per_GPa": -11.3, "gap_slope_with_log_volume_eV": 0.76, "least_direct_gap_slope_with_log_volume_eV": 0.44, "log_moment_slope_with_log_volume": 0.02, "hydrostatic_bulk_modulus_GPa": 67.3}, "ground_state": {"method": "r²SCAN", "program": "dft", "energy_above_hull_meV_per_atom": 12, "band_gap_eV": 0.71, "magnetic_order": "antiferromagnetic"}, "notes_on_the_results": {"notes": ["With 2% less and more volume (steps of 0.02 in ln V), and the shape and atoms relaxed, in the same magnetic order, the pressure changes by +1.41 and −1.28 GPa, which is a bulk modulus of 67.3 GPa. Each 1% of volume changes a by 0.28% and c by 0.45%.", "The r²SCAN gap changes by −16 meV when squeezed and by +15 meV when stretched, so dE/d ln V is 0.76 eV and dE/dP is −11.3 meV per GPa.", "The least direct gap changes by −9 meV when squeezed and by +8 meV when stretched, so its dE/d ln V is 0.44 eV and its dE/dP is −6.5 meV per GPa.", "The integral of the spin density's size, which is 0.11 μB per atom, changes by −0.03% when squeezed and by +0.03% when stretched, so d ln m/d ln V is 0.02.", "A slope of under 1 eV in the volume is within the method's error, so even its sign is unsure.", "The remaining notes are on the crystal's structure and ground state.", "The crystal lies 12 meV per atom above another structure of this formula, a measured one (COD 7221242) in space group Cmce.", "Without a U, the gap in r²SCAN of a compound with moments on an open d shell can be several times too narrow."]}, "run_times": {"this_property": ["r²SCAN relaxation in a fixed cell, 7 runs (18 atoms, 160 k-points, spin-polarised): from 23 s to 39 s (both of those: 2 steps) on 16 vCPUs (AMD EPYC), summing to 3.9 min.", "r²SCAN single point with band energies, 3 runs (18 atoms, 160 k-points, bands at 45 k-points, spin-polarised): 20 to 25 s each on 16 vCPUs (AMD EPYC), summing to 67 s.", "Together these used 81 vCPU-minutes."]}}